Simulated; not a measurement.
{"formula": "Er2Be2GeO7", "space_group": "P-42_1m", "property": "Bader charges", "method": {"name": "r²SCAN, with Bader's analysis of the density", "program": "our DFT code", "known_error": "In our tests on ten compounds of lanthanides with 4f in the core, our DFT code's charge on the lanthanide was 0.03 to 0.08 e higher than VASP's, and no other element's differed by more."}, "notes": ["Sites are numbered by element in the order of the structure's list, and are given only where an element's atoms differ by 0.05 e or more.", "A Bader charge is not an oxidation state: in a salt it's usually smaller, and in an alloy it also counts how the atoms share the space.", "Our own script averages the atoms' charges, and gives any maximum of the density on a bond between two like atoms of a non-metal or metalloid to those atoms.", "The remaining notes are on the crystal's structure and ground state.", "Er is calculated as trivalent, with its 4f electrons held in the core, so their moment and levels are left out. Its PAW file is pslibrary's, regenerated with an added f projector that was set by agreement with VASP.", "The gap in r²SCAN is usually too narrow, but the 4f levels that are left out, above all Pr's and Tb's, can really lie inside a wide gap, and make the real one narrower still."], "values": {"mean_charges_e": {"Er": 2.25, "Be": 1.75, "Ge": 2.49, "O": -1.5}, "charges_of_unlike_sites_e": {"O1": -1.6, "O2": -1.55, "O3": -1.45}, "mean_basin_volumes_Å3": {"Er": 12.6, "Be": 1.3, "Ge": 7.0, "O": 13.3}}, "structure": {"cell": {"a": 7.332, "c": 4.75}, "sites": [["Er", "4e", 0.1578, 0.6578, 0.4939], ["Be", "4e", 0.3643, 0.8643, 0.0498], ["Ge", "2a", 0, 0, 0], ["O", "2c", 0, 0.5, 0.8104], ["O", "4e", 0.3577, 0.8577, 0.7177], ["O", "8f", 0.0822, 0.1706, 0.78]], "relaxed_in": "r²SCAN", "starting_structure": "a measured one from the Crystallography Open Database"}, "ground_state": {"method": "r²SCAN", "program": "our DFT code", "energy_above_hull_meV_per_atom": 0, "magnetic_order_without_4f_moments": "none"}, "run_times": {"this_property": ["Our DFT code, r²SCAN single point with Bader charges (24 atoms, 144 k-points): 47 s on 4 vCPUs (AMD EPYC)."]}}